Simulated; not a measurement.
{"series": "The ions of Mo(O)X4, in the gas", "what_changes": "the ligand X", "about": "These values are gathered from the members' own records, and the series may have further members that aren't given here. A pair of members is compared in the methods that have both. The methods disagree on it if two put it in opposite orders, each by more than any stated margin, and it's otherwise too close to tell if one is within that margin. Signs are counted likewise. A percentage is null where the mean size is within the margin. Agreement between methods doesn't show that they're right.", "quantities": [{"quantity": "the vertical ionisation energy, in eV", "methods_and_checks": ["Single points in PySCF, in a triple-zeta basis with diffuse functions (quadruple zeta for CCSD(T)), on ωB97X-D3(BJ) structures, with a shared spin–orbit shift and, unless the value is vertical, zero-point energy. A member may never have been made. The check that follows covers only the members that are marked as within it. On 24 measured vertical ionisation energies of transition metals' compounds (d⁰ and d¹⁰ halides and oxides, metallocenes and two carbonyls), ωB97M-V is off by a mean of 0.22 eV (2.3%), which passes the limit of 5% that was set beforehand, as do its trends."], "members": [{"member": "MoOF4 (X = F)", "ωB97M-V": 14.38, "PBE0-D3(BJ)": 14.12, "r²SCAN-D4": 13.75, "B2GP-PLYP-D3(BJ)": 14.68, "CCSD(T)": 14.59}, {"member": "MoOCl4 (X = Cl)", "ωB97M-V": 11.12, "PBE0-D3(BJ)": 10.69, "r²SCAN-D4": 10.43, "B2GP-PLYP-D3(BJ)": 10.93, "CCSD(T)": 10.9}, {"member": "MoOBr4 (X = Br)", "ωB97M-V": 10.02, "PBE0-D3(BJ)": 9.62, "r²SCAN-D4": 9.43, "B2GP-PLYP-D3(BJ)": 9.8, "CCSD(T)": 9.77}], "agreement": {"margin": 0.05, "all methods": {"on_each_member's_sign": {"agree": 3, "disagree": 0}, "on_each_pair's_order": {"agree": 3, "disagree": 0}}, "PBE0-D3(BJ) against ωB97M-V": {"on_each_member's_sign": {"agree": 3, "disagree": 0}, "on_each_pair's_order": {"agree": 3, "disagree": 0}, "mean_difference": -0.363, "mean_absolute_difference_as_percent_of_the_mean_size": 3.1, "mean_absolute_difference_in_changes_between_members_as_percent_of_their_mean_size": 3.9}, "r²SCAN-D4 against ωB97M-V": {"on_each_member's_sign": {"agree": 3, "disagree": 0}, "on_each_pair's_order": {"agree": 3, "disagree": 0}, "mean_difference": -0.637, "mean_absolute_difference_as_percent_of_the_mean_size": 5.4, "mean_absolute_difference_in_changes_between_members_as_percent_of_their_mean_size": 2.3}, "B2GP-PLYP-D3(BJ) against ωB97M-V": {"on_each_member's_sign": {"agree": 3, "disagree": 0}, "on_each_pair's_order": {"agree": 3, "disagree": 0}, "mean_difference": -0.0367, "mean_absolute_difference_as_percent_of_the_mean_size": 2.0, "mean_absolute_difference_in_changes_between_members_as_percent_of_their_mean_size": 11.9}, "CCSD(T) against ωB97M-V": {"on_each_member's_sign": {"agree": 3, "disagree": 0}, "on_each_pair's_order": {"agree": 3, "disagree": 0}, "mean_difference": -0.0867, "mean_absolute_difference_as_percent_of_the_mean_size": 1.9, "mean_absolute_difference_in_changes_between_members_as_percent_of_their_mean_size": 10.6}}}, {"quantity": "the adiabatic ionisation energy, in eV", "methods_and_checks": ["Single points in PySCF, in a triple-zeta basis with diffuse functions (quadruple zeta for CCSD(T)), on ωB97X-D3(BJ) structures, with a shared spin–orbit shift and, unless the value is vertical, zero-point energy. A member may never have been made. Each ion has the lowest form that any start reached. Other isomers weren't searched for, and may lie lower. The check that follows covers only the members that are marked as within it. On 23 measured adiabatic ionisation energies of transition metals' compounds (small oxides, carbonyls, Cp compounds and three monofluorides), ωB97M-V is off by a mean of 0.22 eV (2.9%), which passes the limit of 5% that was set beforehand, as do its trends."], "members": [{"member": "MoOF4 (X = F)", "ωB97M-V": 13.25, "PBE0-D3(BJ)": 13.19, "r²SCAN-D4": 13.31, "B2GP-PLYP-D3(BJ)": 13.16, "CCSD(T)": 13.24}, {"member": "MoOCl4 (X = Cl)", "ωB97M-V": 10.19, "PBE0-D3(BJ)": 10.06, "r²SCAN-D4": 10.06, "B2GP-PLYP-D3(BJ)": 10.11, "CCSD(T)": 10.2}, {"member": "MoOBr4 (X = Br)", "note": "MoOBr4⁺ has 1 new Br–Br contact at a bonding distance (2.70 Å). So this value isn't comparable with an intact ion's.", "ωB97M-V": 9.19, "PBE0-D3(BJ)": 9.09, "r²SCAN-D4": 9.12, "B2GP-PLYP-D3(BJ)": 9.09, "CCSD(T)": 9.19}], "agreement": {"margin": 0.05, "all methods": {"on_each_member's_sign": {"agree": 3, "disagree": 0}, "on_each_pair's_order": {"agree": 3, "disagree": 0}}, "PBE0-D3(BJ) against ωB97M-V": {"on_each_member's_sign": {"agree": 3, "disagree": 0}, "on_each_pair's_order": {"agree": 3, "disagree": 0}, "mean_difference": -0.0967, "mean_absolute_difference_as_percent_of_the_mean_size": 0.9, "mean_absolute_difference_in_changes_between_members_as_percent_of_their_mean_size": 1.7}, "r²SCAN-D4 against ωB97M-V": {"on_each_member's_sign": {"agree": 3, "disagree": 0}, "on_each_pair's_order": {"agree": 3, "disagree": 0}, "mean_difference": -0.0467, "mean_absolute_difference_as_percent_of_the_mean_size": 0.8, "mean_absolute_difference_in_changes_between_members_as_percent_of_their_mean_size": 4.7}, "B2GP-PLYP-D3(BJ) against ωB97M-V": {"on_each_member's_sign": {"agree": 3, "disagree": 0}, "on_each_pair's_order": {"agree": 3, "disagree": 0}, "mean_difference": -0.09, "mean_absolute_difference_as_percent_of_the_mean_size": 0.8, "mean_absolute_difference_in_changes_between_members_as_percent_of_their_mean_size": 0.5}, "CCSD(T) against ωB97M-V": {"on_each_member's_sign": {"agree": 3, "disagree": 0}, "on_each_pair's_order": {"agree": 3, "disagree": 0}, "mean_difference": 0.0, "mean_absolute_difference_as_percent_of_the_mean_size": 0.1, "mean_absolute_difference_in_changes_between_members_as_percent_of_their_mean_size": 0.5}}}, {"quantity": "the adiabatic electron affinity, in eV", "methods_and_checks": ["Single points in PySCF, in a triple-zeta basis with diffuse functions (quadruple zeta for CCSD(T)), on ωB97X-D3(BJ) structures, with a shared spin–orbit shift and, unless the value is vertical, zero-point energy. A member may never have been made. Each ion has the lowest form that any start reached. Other isomers weren't searched for, and may lie lower. The check that follows covers only the members that are marked as within it. On 36 measured adiabatic electron affinities of transition metals' compounds (mostly oxides and carbonyls, with only two halides), ωB97M-V is off by a mean of 0.20 eV (9.8%), which passes the limit of 12% that was set beforehand, as do its trends."], "members": [{"member": "MoOF4 (X = F)", "ωB97M-V": 3.52, "PBE0-D3(BJ)": 3.34, "r²SCAN-D4": 3.02, "B2GP-PLYP-D3(BJ)": 3.27, "CCSD(T)": 3.43}, {"member": "MoOCl4 (X = Cl)", "ωB97M-V": 4.64, "PBE0-D3(BJ)": 4.33, "r²SCAN-D4": 4.06, "B2GP-PLYP-D3(BJ)": 4.19, "CCSD(T)": 4.45}, {"member": "MoOBr4 (X = Br)", "ωB97M-V": 4.77, "PBE0-D3(BJ)": 4.4, "r²SCAN-D4": 4.12, "B2GP-PLYP-D3(BJ)": 4.2, "CCSD(T)": 4.52}], "agreement": {"margin": 0.05, "all methods": {"on_each_member's_sign": {"agree": 3, "disagree": 0}, "on_each_pair's_order": {"agree": 2, "disagree": 0, "too_close_to_tell": 1}}, "PBE0-D3(BJ) against ωB97M-V": {"on_each_member's_sign": {"agree": 3, "disagree": 0}, "on_each_pair's_order": {"agree": 3, "disagree": 0}, "mean_difference": -0.287, "mean_absolute_difference_as_percent_of_the_mean_size": 6.7, "mean_absolute_difference_in_changes_between_members_as_percent_of_their_mean_size": 15.2}, "r²SCAN-D4 against ωB97M-V": {"on_each_member's_sign": {"agree": 3, "disagree": 0}, "on_each_pair's_order": {"agree": 3, "disagree": 0}, "mean_difference": -0.577, "mean_absolute_difference_as_percent_of_the_mean_size": 13.4, "mean_absolute_difference_in_changes_between_members_as_percent_of_their_mean_size": 12.0}, "B2GP-PLYP-D3(BJ) against ωB97M-V": {"on_each_member's_sign": {"agree": 3, "disagree": 0}, "on_each_pair's_order": {"agree": 2, "disagree": 0, "too_close_to_tell": 1}, "mean_difference": -0.423, "mean_absolute_difference_as_percent_of_the_mean_size": 9.8, "mean_absolute_difference_in_changes_between_members_as_percent_of_their_mean_size": 25.6}, "CCSD(T) against ωB97M-V": {"on_each_member's_sign": {"agree": 3, "disagree": 0}, "on_each_pair's_order": {"agree": 3, "disagree": 0}, "mean_difference": -0.177, "mean_absolute_difference_as_percent_of_the_mean_size": 4.1, "mean_absolute_difference_in_changes_between_members_as_percent_of_their_mean_size": 12.8}}}, {"quantity": "the peak of the total cross section for ionisation by electrons, in Å²", "methods_and_checks": ["The binary-encounter-Bethe (BEB) model, on PySCF's Hartree–Fock orbitals with its threshold moved to DFT's ionisation energy, or on G₀W₀'s levels from ωB97X-D3(BJ). Both have core potentials beyond Ne. On 1 measured peak cross section of a transition metal's compound, BEB on Hartree–Fock's levels is off by 0.30 Å² (2.0%), but that is too few to judge."], "members": [{"member": "MoOF4 (X = F)", "BEB on Hartree–Fock's levels": 8.06, "BEB on G₀W₀'s levels": 9.86}, {"member": "MoOCl4 (X = Cl)", "BEB on Hartree–Fock's levels": 16.2, "BEB on G₀W₀'s levels": 19.2}, {"member": "MoOBr4 (X = Br)", "BEB on Hartree–Fock's levels": 19.6, "BEB on G₀W₀'s levels": 23.1}], "agreement": {"BEB on G₀W₀'s levels against BEB on Hartree–Fock's levels": {"on_each_member's_sign": {"agree": 3, "disagree": 0}, "on_each_pair's_order": {"agree": 3, "disagree": 0}, "mean_difference": 2.77, "mean_absolute_difference_as_percent_of_the_mean_size": 18.9, "mean_absolute_difference_in_changes_between_members_as_percent_of_their_mean_size": 14.7}}}, {"quantity": "the mean static electronic polarisability, in Å³", "methods_and_checks": ["ωB97M-V without its VV10 term, in PySCF, with all electrons in x2c-TZVPPall and diffuse functions. The polarisability is the electronic part alone, from the dipole in small static fields. The check that follows covers only the members that are marked as within it. On 16 measured polarisabilities (of hydrides, halides, three metallocenes and OsO4), ωB97M-V is off by a mean of 0.31 Å³ (3.6%), which passes the limit of 6% that was set beforehand, as do its trends."], "members": [{"member": "MoOF4 (X = F)", "ωB97M-V": 6.5}, {"member": "MoOCl4 (X = Cl)", "ωB97M-V": 16.2}, {"member": "MoOBr4 (X = Br)", "ωB97M-V": 21.5}]}]}